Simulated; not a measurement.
{"formula": "SrAgSb", "space_group": "P-62m", "property": "Bader charges", "method": {"name": "r²SCAN+rVV10, with Bader's analysis of the density", "program": "our DFT code", "known_error": "In our tests on over 100 crystals, our DFT code's and VASP's mean charges of an element differed by 0.01 e in the median, and by about 0.3 e at most, in perchlorates, where our DFT code's match a calculation with all the electrons."}, "notes": ["Sites are numbered by element in the order of the structure's list, and are given only where an element's atoms differ by 0.05 e or more.", "A Bader charge is not an oxidation state: in a salt it's usually smaller, and in an alloy it also counts how the atoms share the space.", "Our own script averages the atoms' charges, and gives any maximum of the density on a bond between two like atoms of a non-metal or metalloid to those atoms.", "Electrons between the atoms, as in an electride, count as an atom's unless the density has a maximum there.", "The values leave out spin–orbit coupling.", "The remaining notes are on the crystal's structure and ground state.", "The ground state's two gaps alone don't show whether spin–orbit coupling has inverted the bands."], "caution": "The crystal's structure or ground state is in some doubt; see the notes after the results.", "structure": {"cell": {"a": 7.698, "c": 4.714}, "sites": [["Sr", "3f", 0.4228, 0, 0], ["Ag", "3g", 0.7582, 0, 0.5], ["Sb", "1a", 0, 0, 0], ["Sb", "2d", "1/3", "2/3", 0.5]], "relaxed_in": "r²SCAN+rVV10", "starting_structure": "a calculated one from the Open Quantum Materials Database"}, "values": {"mean_charges_e": {"Sr": 1.37, "Ag": -0.21, "Sb": -1.16}, "charges_of_unlike_sites_e": {"Sb1": -0.89, "Sb2": -1.3}, "mean_basin_volumes_Å3": {"Sr": 19.6, "Ag": 24.3, "Sb": 36.7}}, "ground_state": {"method": "r²SCAN+rVV10", "program": "our DFT code", "energy_above_hull_meV_per_atom": 57, "magnetic_order": "none"}, "notes_on_the_results": {"notes": ["The remaining notes are on the crystal's structure and ground state.", "The crystal lies 57 meV per atom above another structure of this formula, one built by analogy with a form of CaAgSb, in space group P6_3/mmc.", "The ground state's bands, in r²SCAN+rVV10, touch or overlap only slightly, and that functional can close a real gap."]}, "run_times": {"this_property": ["Our DFT code, r²SCAN+rVV10 single point with Bader charges (9 atoms, 200 k-points): 15 s on 4 vCPUs (AMD EPYC)."]}}